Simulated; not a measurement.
{"material": "amorphous SiO₂/largely crystalline HfO₂ with an oxide layer of 75% Al and 25% Ac", "family": "dipole layers between amorphous silica and largely crystalline hafnia", "design": {"dopant": "Ac", "codopant": "Al", "share": 75}, "added_cations_1e14_per_cm2": {"Ac": 1.81, "Al": 5.44}, "method": "Learned potentials made this structure. NEP89 quenched the two films, and PET-MAD relaxed them, and then, with every mass set to 25 u, melted the middle of the stack at 5000 K, held it at 3200 K for 4.5 ps, cooled it to 1400 K in 9 ps and then to 100 K, and relaxed it. r²SCAN at 500 eV (PAW, Γ point, dipole correction) then relaxed it for up to 12 steps, towards 0.12 eV/Å. Atoms tagged 0 stayed where the potentials put them, and those tagged 2 moved as one body. The undoped stacks' and crystalline oxides' values were calculated beforehand in the DFT code, with the same PAW files. A threshold shift is the vacuum step of a blank, which is the same stack with a layer of HfO₂, less this stack's.", "check_against_measurements": "This method missed its check: for six elements, differences between mean shifts were 0.32 V off, where 0.25 was allowed and predicting no change gives 0.44. That supports a large change's direction, and not its size. The other quantities are unchecked. No measured shift was compared for Ac. Measured with Al alone, in other stacks: +40 mV for each 10¹⁴/cm² (Suarez-Segovia et al., IEEE Electron Device Letters), and +0.12 V for 0.56 nm of its oxide (Zheng et al., IEEE Transactions on Electron Devices, 2022).", "limits": "There is no silicon channel, gate metal or fixed charge, and the layer was put at the interface by hand. The potentials have no explicit long-range electrostatics. PET-MAD's energies favour large dipoles more than r²SCAN's do, so it probably exaggerates differences between layers. The slab's free faces can set its gap. The melt's height is fixed by an assumed volume for each oxide, which the added thickness mostly repeats.", "note": "This is one small glass. Its step scatters from glass to glass by 0.6 to 1.2 V, depending on the layer, so only the mean of many is a prediction. A state's shares are as the DFT code divides it among the atoms, and another division would give other shares.", "zero_of_the_shifts": "The blank only adds HfO₂ to HfO₂, which should shift nothing, yet its vacuum step lies 0.26 ± 0.05 V from that of the stack with no layer, for an unknown cause. So the zero of these shifts is unsure by about that much, and those from the blank were mostly more negative than the measured ones. This layer's mean shift is negative from the blank and positive from the stack with no layer, so the calculation doesn't show which way it moves a threshold.", "threshold_shift_of_all_cells_V": {"mean": -0.082, "standard_error": 0.082, "cells": 128, "mean_from_the_stack_with_no_layer": 0.183}, "r2SCAN": {"vacuum_step_hafnia_less_silica_eV": -2.354, "slab_gap_eV": 3.424, "highest_filled_state_shares": {"O": 0.95, "Si": 0.02, "Hf": 0.0, "Al": 0.02, "Ac": 0.0}, "lowest_empty_state_shares": {"O": 0.4, "Si": 0.0, "Hf": 0.6, "Al": 0.0, "Ac": 0.0}, "threshold_shift_V": 0.513, "largest_force_left_eV_per_angstrom": 0.052, "dopants": {"Ac": {"effective_coordination_number": 3.76, "oxygen_bond_angstrom": 2.445, "share_of_its_oxygens_on_Si": 0.75, "share_of_its_oxygens_on_Hf": 0.25}, "Al": {"effective_coordination_number": 4.11, "oxygen_bond_angstrom": 1.789, "share_of_its_oxygens_on_Si": 0.44, "share_of_its_oxygens_on_Hf": 0.44}}, "Si_O_Si_bridges": 41, "oxygens_on_one_Si": 14, "O_O_bonds": 0}, "structure_from_the_learned_potentials": {"cell_angstrom": [10.5, 10.5, 29.0], "elements": "O Si O Si O O Si Si O Si O Si O O O O Si O O O O Si Si O O O Si O O O O O Si O O O O Si O O O O Si O O Si Si Si O O O Si O O Si O O O O O O Si Si O O O O O Si Si Si Si O Hf O O Hf O O O Hf Hf O O O Hf O Hf O Hf O O Hf O O O O Hf O O O O O Hf Hf O O Hf Hf O O Hf Hf O Hf O O Hf O O O O O O O O Hf O Hf O Hf O O O O O O Hf O O O Hf Hf Hf Al O O Al Ac O Al O O O O O O O Al O O Al Al Ac", "tags": "00111000011111000101011110011001010101110110101111110011011000000000001111222222211212111121222212111111212122222222212111122221112212121111211111111111111111111111", "positions_angstrom": [[10.264, 2.8, 5.456], [2.263, 7.018, 7.001], [3.773, 9.967, 11.605], [8.921, 2.163, 13.614], [3.979, 7.571, 10.764], [3.798, 2.827, 8.246], [10.419, 5.594, 7.496], [8.931, 3.667, 5.965], [3.517, 6.931, 5.998], [4.82, 8.743, 11.515], [5.132, 1.42, 10.05], [4.021, 2.563, 9.84], [7.002, 3.524, 10.969], [6.063, 9.389, 10.668], [2.628, 7.058, 8.581], [5.298, 7.05, 7.822], [6.586, 6.3, 8.414], [10.333, 9.765, 13.392], [7.691, 7.498, 8.479], [9.1, 6.626, 10.709], [1.378, 5.684, 6.818], [0.598, 0.466, 12.652], [5.037, 2.357, 14.216], [9.284, 2.729, 10.083], [0.474, 0.274, 11.027], [4.754, 1.205, 6.304], [3.985, 2.627, 6.641], [7.553, 0.955, 9.868], [2.147, 0.699, 13.057], [5.816, 10.239, 8.275], [1.142, 0.468, 6.087], [6.214, 3.456, 14.117], [9.658, 3.0, 8.527], [4.711, 1.584, 12.805], [2.437, 2.69, 6.093], [1.879, 5.86, 10.879], [10.167, 6.987, 8.273], [5.83, 4.682, 10.964], [4.495, 3.984, 10.395], [8.9, 3.794, 13.697], [7.506, 3.908, 5.179], [1.434, 8.377, 10.551], [6.134, 0.202, 9.747], [3.308, 9.922, 7.397], [8.097, 1.6, 12.315], [5.055, 7.336, 6.234], [0.498, 9.556, 9.961], [9.062, 7.522, 9.37], [6.357, 5.772, 9.896], [10.46, 1.898, 13.142], [9.469, 9.04, 9.746], [0.75, 6.326, 15.309], [1.452, 8.335, 6.493], [1.031, 9.946, 8.493], [2.496, 7.176, 10.202], [2.871, 1.968, 10.847], [5.306, 8.948, 6.011], [0.048, 6.411, 13.858], [5.488, 8.192, 12.878], [5.923, 6.235, 5.369], [10.247, 4.506, 8.679], [1.723, 9.815, 7.071], [6.281, 4.722, 5.94], [6.855, 5.044, 7.43], [4.933, 3.802, 6.012], [8.547, 2.899, 7.348], [9.44, 5.187, 6.275], [0.447, 2.175, 7.942], [0.943, 2.064, 6.372], [4.836, 10.209, 6.969], [3.405, 0.965, 12.079], [7.904, 2.194, 10.834], [2.394, 5.955, 15.22], [0.743, 8.943, 17.679], [0.623, 6.367, 23.758], [0.618, 8.809, 23.819], [9.372, 2.421, 23.396], [2.369, 6.416, 21.799], [4.118, 6.366, 23.756], [2.37, 1.169, 21.815], [2.369, 7.662, 23.388], [3.677, 3.96, 18.413], [9.708, 10.349, 18.096], [9.369, 9.141, 22.006], [4.204, 4.82, 16.583], [5.872, 2.421, 23.397], [2.362, 10.346, 18.171], [6.046, 1.142, 19.503], [7.132, 1.739, 17.62], [2.336, 6.64, 19.803], [5.866, 6.42, 21.798], [2.299, 5.606, 18.141], [0.622, 5.004, 22.281], [2.37, 3.887, 22.0], [7.62, 8.809, 23.821], [0.62, 3.566, 23.816], [7.771, 10.391, 19.993], [9.37, 7.665, 23.389], [9.754, 2.742, 18.419], [5.26, 6.972, 17.646], [5.152, 6.549, 15.184], [5.876, 4.612, 18.382], [1.959, 3.093, 19.34], [9.166, 6.517, 19.642], [4.12, 10.255, 22.297], [0.648, 0.454, 20.217], [9.372, 6.417, 21.802], [0.618, 4.27, 18.041], [7.621, 10.257, 22.299], [5.871, 3.891, 22.002], [7.621, 1.124, 23.774], [2.37, 2.419, 23.397], [0.62, 10.256, 22.298], [9.374, 3.887, 21.998], [7.623, 5.003, 22.278], [0.623, 1.122, 23.774], [4.118, 8.807, 23.817], [9.37, 1.212, 19.643], [4.121, 1.121, 23.773], [9.192, 5.154, 18.241], [4.021, 5.148, 20.122], [1.156, 8.134, 19.396], [0.535, 5.447, 20.061], [5.871, 9.145, 22.01], [7.624, 3.566, 23.812], [5.87, 1.173, 21.815], [5.869, 7.663, 23.388], [4.109, 7.731, 19.823], [7.92, 9.242, 18.167], [2.153, 3.379, 16.915], [4.12, 5.003, 22.28], [2.369, 9.142, 22.006], [7.588, 5.244, 20.158], [9.371, 1.168, 21.816], [7.342, 7.667, 19.416], [7.618, 6.368, 23.752], [5.519, 1.243, 15.309], [2.477, 1.203, 19.695], [7.558, 2.483, 19.937], [5.867, 9.964, 18.243], [4.119, 3.564, 23.813], [7.769, 3.692, 18.285], [4.073, 9.13, 18.416], [5.796, 6.344, 19.612], [2.892, 4.166, 15.543], [2.94, 8.148, 17.02], [8.405, 1.458, 14.95], [5.796, 6.607, 13.52], [10.421, 5.088, 11.744], [0.227, 5.115, 16.223], [5.854, 5.537, 16.628], [7.647, 9.642, 16.212], [4.144, 10.472, 20.152], [0.444, 7.843, 15.937], [4.392, 2.182, 18.977], [5.507, 5.395, 12.334], [3.616, 3.1, 14.477], [7.333, 4.646, 16.292], [3.716, 6.733, 16.283], [9.448, 7.87, 18.107], [7.498, 6.258, 13.986], [7.088, 0.907, 15.981], [7.523, 4.532, 14.496], [8.872, 8.329, 14.321]]}, "structure_after_r2SCAN": {"cell_angstrom": [10.5, 10.5, 29.0], "elements": "O Si O Si O O Si Si O Si O Si O O O O Si O O O O Si Si O O O Si O O O O O Si O O O O Si O O O O Si O O Si Si Si O O O Si O O Si O O O O O O Si Si O O O O O Si Si Si Si O Hf O O Hf O O O Hf Hf O O O Hf O Hf O Hf O O Hf O O O O Hf O O O O O Hf Hf O O Hf Hf O O Hf Hf O Hf O O Hf O O O O O O O O Hf O Hf O Hf O O O O O O Hf O O O Hf Hf Hf Al O O Al Ac O Al O O O O O O O Al O O Al Al Ac", "tags": "00111000011111000101011110011001010101110110101111110011011000000000001111222222211212111121222212111111212122222222212111122221112212121111211111111111111111111111", "positions_angstrom": [[10.264, 2.8, 5.456], [2.263, 7.018, 7.001], [3.76, 9.95, 11.605], [8.889, 2.206, 13.572], [4.012, 7.588, 10.735], [3.798, 2.827, 8.246], [10.419, 5.594, 7.496], [8.931, 3.667, 5.965], [3.517, 6.931, 5.998], [4.836, 8.758, 11.491], [5.147, 1.431, 10.038], [4.014, 2.549, 9.82], [6.963, 3.526, 10.942], [6.095, 9.436, 10.692], [2.628, 7.058, 8.581], [5.298, 7.05, 7.822], [6.586, 6.3, 8.414], [10.318, 9.855, 13.388], [7.691, 7.498, 8.479], [9.053, 6.608, 10.702], [1.378, 5.684, 6.818], [0.58, 0.528, 12.628], [4.952, 2.397, 14.108], [9.274, 2.751, 10.087], [0.462, 0.312, 11.004], [4.754, 1.205, 6.304], [3.985, 2.627, 6.641], [7.569, 0.974, 9.826], [2.132, 0.748, 13.028], [5.816, 10.239, 8.275], [1.142, 0.468, 6.087], [6.127, 3.483, 14.008], [9.658, 3.0, 8.527], [4.694, 1.594, 12.71], [2.437, 2.69, 6.093], [1.913, 5.878, 10.874], [10.167, 6.987, 8.273], [5.782, 4.678, 10.934], [4.446, 3.97, 10.397], [8.826, 3.83, 13.639], [7.506, 3.908, 5.179], [1.483, 8.418, 10.56], [6.148, 0.224, 9.731], [3.308, 9.922, 7.397], [8.072, 1.614, 12.282], [5.055, 7.336, 6.234], [0.515, 9.563, 9.965], [9.063, 7.51, 9.373], [6.332, 5.766, 9.885], [10.438, 1.975, 13.099], [9.487, 9.019, 9.793], [0.527, 6.305, 15.139], [1.452, 8.335, 6.493], [1.031, 9.946, 8.493], [2.513, 7.193, 10.198], [2.852, 1.91, 10.774], [5.306, 8.948, 6.011], [-0.14, 6.429, 13.684], [5.536, 8.214, 12.845], [5.923, 6.235, 5.369], [10.247, 4.506, 8.679], [1.723, 9.815, 7.071], [6.281, 4.722, 5.94], [6.855, 5.044, 7.43], [4.933, 3.802, 6.012], [8.547, 2.899, 7.348], [9.44, 5.187, 6.275], [0.447, 2.175, 7.942], [0.943, 2.064, 6.372], [4.836, 10.209, 6.969], [3.381, 0.954, 12.029], [7.879, 2.214, 10.804], [2.175, 5.911, 15.06], [0.54, 8.927, 17.481], [0.406, 6.336, 23.566], [0.4, 8.778, 23.628], [9.155, 2.39, 23.205], [2.151, 6.386, 21.607], [3.901, 6.335, 23.564], [2.152, 1.138, 21.623], [2.151, 7.632, 23.196], [3.473, 3.906, 18.241], [9.487, 10.335, 17.904], [9.152, 9.11, 21.814], [3.988, 4.792, 16.435], [5.654, 2.39, 23.205], [2.149, 10.321, 17.977], [5.846, 1.102, 19.31], [6.992, 1.664, 17.512], [2.115, 6.605, 19.606], [5.649, 6.39, 21.606], [2.08, 5.561, 17.953], [0.405, 4.973, 22.089], [2.152, 3.856, 21.808], [7.403, 8.778, 23.629], [0.403, 3.535, 23.624], [7.555, 10.341, 19.819], [9.152, 7.634, 23.198], [9.541, 2.728, 18.264], [5.049, 6.943, 17.503], [4.922, 6.53, 15.063], [5.647, 4.574, 18.237], [1.758, 3.054, 19.15], [8.969, 6.495, 19.447], [3.902, 10.225, 22.105], [0.426, 0.417, 20.029], [9.155, 6.386, 21.61], [0.421, 4.214, 17.828], [7.404, 10.226, 22.108], [5.654, 3.861, 21.81], [7.404, 1.093, 23.582], [2.153, 2.388, 23.206], [0.402, 10.225, 22.106], [9.156, 3.856, 21.806], [7.406, 4.972, 22.087], [0.406, 1.091, 23.582], [3.901, 8.776, 23.626], [9.142, 1.172, 19.438], [3.904, 1.09, 23.581], [9.009, 5.145, 18.057], [3.794, 5.113, 19.944], [0.964, 8.114, 19.208], [0.332, 5.409, 19.895], [5.654, 9.114, 21.818], [7.406, 3.535, 23.62], [5.653, 1.142, 21.623], [5.652, 7.632, 23.196], [3.891, 7.7, 19.661], [7.711, 9.207, 17.96], [1.958, 3.321, 16.719], [3.902, 4.972, 22.089], [2.152, 9.111, 21.814], [7.39, 5.197, 19.969], [9.154, 1.137, 21.624], [7.137, 7.615, 19.227], [7.401, 6.338, 23.56], [5.413, 1.302, 15.222], [2.258, 1.159, 19.496], [7.334, 2.448, 19.797], [5.651, 9.911, 18.066], [3.902, 3.533, 23.622], [7.576, 3.697, 18.166], [3.86, 9.09, 18.246], [5.582, 6.32, 19.428], [2.7, 4.136, 15.369], [2.712, 8.085, 16.892], [8.348, 1.508, 14.902], [5.676, 6.6, 13.473], [10.436, 4.986, 11.623], [0.016, 5.058, 16.021], [5.638, 5.505, 16.482], [7.466, 9.638, 16.024], [3.915, 10.43, 19.972], [0.248, 7.788, 15.811], [4.182, 2.13, 18.794], [5.425, 5.406, 12.284], [3.512, 3.126, 14.312], [7.131, 4.605, 16.209], [3.477, 6.692, 16.123], [9.255, 7.864, 17.962], [7.341, 6.256, 14.008], [6.988, 0.906, 15.841], [7.432, 4.536, 14.426], [8.674, 8.359, 13.897]]}, "run_times": ["melt and quench of 2 cells with the learned potential PET-MAD, 64 runs (164 atoms): 2,962 to 7,570 s each on 4 vCPUs (AMD EPYC).", "r²SCAN relaxation, 128 runs (164 atoms): 256 to 1,338 s each on 16 vCPUs (AMD EPYC, Intel Xeon).", "HSE06 single point, 4 runs (164 atoms): 573 to 1,251 s each on 16 vCPUs (AMD EPYC, Intel Xeon)."]}